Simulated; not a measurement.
{"formula": "SrAg", "space_group": "Pnma", "property": "relaxed structure and formation energy", "method": {"name": "r²SCAN", "program": "dft", "known_error": "On alloys and other crystals with few anions or none in our tests, it missed measured formation enthalpies by 0.05 eV per atom and volumes by 1.5% on average. Its competing phases and elements may have used any of our builds. Put on one zero, their energies agreed within 0.13 meV per atom in nine of ten, but about one magnetic run in fifty ended in another state."}, "notes": ["A learned potential took the relaxation's first steps, and DFT finished it. No distortion of lower symmetry was looked for, except any that an order of spins or orbitals brings, so the crystal may be unstable against one.", "The hull is built from a list of measured and predicted phases of these elements, in the same method. Most of those were relaxed by a learned potential and then loosely by DFT, which in a few left the potential's cell as it was.", "In our tests the cohesive energies of 22 transition metals missed by 0.4 eV per atom on average, and a compound carries its elements' errors in proportion.", "The states at the Fermi level are averaged over about 0.1 eV.", "A label such as Sr1 counts that element's sites, in the structure's order.", "The formation energy is relative to fcc Sr (ferromagnetic in r²SCAN, unlike the real metal; the moments lower that metal by about 8 meV per Sr atom) and fcc Ag."], "values": {"formation_energy_eV_per_atom": -0.29, "energy_above_hull_meV_per_atom": 0, "cohesive_energy_eV_per_atom": 2.62, "band_gap_eV": 0.0, "states_at_fermi_level_per_eV_per_atom": 0.52, "unenhanced_sommerfeld_coefficient_mJ_per_K2_per_mol_of_atoms": 1.23, "density_g_per_cm3": 5.14, "volume_Å3_per_atom": 31.6, "magnetic_order": "none", "dimensions_of_bonding": 3, "is_polar": false, "nearest_neighbours_Å": {"Ag–Ag": 2.88, "Sr–Ag": 3.33}, "neighbours": {"Sr1, Sr2, Sr3, Sr4 and Sr5": "7 Ag at 3.33 to 3.48 Å and 6 Sr at 4.10 to 4.19 Å", "Ag1, Ag2, Ag3, Ag4 and Ag5": "2 Ag at 2.88 to 2.89 Å (111 to 112° apart) and 7 Sr at 3.33 to 3.48 Å"}, "lowest_mixture_of_other_formulas": [{"formula": "Sr3Ag2", "space_group": "R-3", "share_of_atoms": 0.625, "formation_energy_eV_per_atom": -0.236, "structure_is_from": "the Materials Project"}, {"formula": "SrAg2", "space_group": "Imma", "share_of_atoms": 0.375, "formation_energy_eV_per_atom": -0.287, "structure_is_from": "the Materials Project"}], "energy_above_that_mixture_meV_per_atom": -35}, "measured": ["Measured at an unlisted temperature: a = 41.315 Å, b = 4.788 Å and c = 6.388 Å (Harms et al., Zeitschrift für anorganische und allgemeine Chemie 634, 2255, 2008; COD 1509551). The relaxed volume is the same. In the measured cell, the relaxed fractional coordinates put every atom within 0.06 Å of its measured place.", "Measured on SrAg (orthorhombic, Pnma): density 5.13 g/cm³ (X-ray diffraction).", "Measured: volume 31.59 Å³/atom (diffraction)."], "structure": {"cell": {"a": 41.674, "b": 4.764, "c": 6.367}, "sites": [["Sr", "4c", 0.0359, 0.25, 0.1307], ["Sr", "4c", 0.136, 0.25, 0.3683], ["Sr", "4c", 0.236, 0.25, 0.6154], ["Sr", "4c", 0.3361, 0.25, 0.3779], ["Sr", "4c", 0.4362, 0.25, 0.1308], ["Ag", "4c", 0.0068, 0.25, 0.6192], ["Ag", "4c", 0.1068, 0.25, 0.8803], ["Ag", "4c", 0.2069, 0.25, 0.1262], ["Ag", "4c", 0.3067, 0.25, 0.8657], ["Ag", "4c", 0.407, 0.25, 0.6198]], "relaxed_in": "r²SCAN", "before_relaxation": {"source": "a measured one from the Crystallography Open Database", "space_group": "Pnma", "cell": {"a": 41.315, "b": 4.788, "c": 6.388}, "sites": [["Sr", "4c", 0.0359, 0.25, 0.1327], ["Sr", "4c", 0.1361, 0.25, 0.3667], ["Sr", "4c", 0.2359, 0.25, 0.6073], ["Sr", "4c", 0.3361, 0.25, 0.3732], ["Sr", "4c", 0.436, 0.25, 0.1329], ["Ag", "4c", 0.0069, 0.25, 0.6229], ["Ag", "4c", 0.1069, 0.25, 0.8773], ["Ag", "4c", 0.2071, 0.25, 0.1169], ["Ag", "4c", 0.3069, 0.25, 0.8627], ["Ag", "4c", 0.4071, 0.25, 0.6235]]}}, "notes_on_the_results": {"notes": ["Another structure of this formula, one built by analogy with a form of SrAu, in space group P2_1/m, lies 1 meV per atom above the crystal, which counts as a tie, and has nearly the same volume.", "The relaxed crystal is itself among the listed phases, one from the Materials Project, and the Materials Project or the COD lists a sample in its space group.", "No lower state came from starting with parallel or opposed spins."]}, "run_times": {"relaxation_and_ground_state": ["The learned potential PET-MAD, first guess at the structure, which DFT may not use (40 atoms): 16 s on 4 vCPUs (AMD EPYC).", "r²SCAN single point, 11 runs (40 atoms): from 50 s (36 k-points, light settings) to 5.6 min (36 k-points, spin-polarised, light settings) on 4 vCPUs, summing to 32 min.", "r²SCAN single point, 6 runs (spin-polarised, light settings): from 83 s (40 atoms, 36 k-points) to 2.9 min (80 atoms, 21 k-points) on 16 vCPUs, summing to 11 min.", "r²SCAN relaxation (40 atoms, 40 k-points, 4 steps): 2.2 min on 4 vCPUs (AMD EPYC 9R45).", "r²SCAN single point with band energies (40 atoms, 42 k-points, bands at 78 k-points): 2.5 min on 16 vCPUs (Intel Xeon).", "Together these used 6.0 vCPU-hours."]}}